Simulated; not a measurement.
{"formula": "Mg2Mn3O8", "space_group": "C2/m", "property": "phonon spectrum", "method": {"name": "harmonic phonons by finite displacements in r²SCAN+U", "program": "The DFT code for the forces and phonopy 4.13 for the interpolation, with our own scripts for the force constants and sums", "known_error": "In our tests of r²SCAN on magnetic insulators, mostly with a U, the highest optical frequency at Γ, without any longitudinal shift, was typically 1% from the measured one and at worst 35% (17 crystals), and the entropy, which lacks the spins' part, up to 22% too low (4)."}, "notes": ["The force constants are from frozen waves at 8 distinct wavevectors, on a superlattice that is at least 9 Å across.", "Its magnetic state has less symmetry than its space group, as has any distortion that comes with it, which can split modes, and where it makes two kinds of one named point, the softer is listed.", "The LO–TO splitting is from Born charges and ε∞ found by perturbation theory with PBEsol+U, on the crystal as relaxed in PBEsol+U, with a U of 3.9 eV on Mn, so the longitudinal modes and the highest frequency are less sure than the rest.", "The optical frequencies at Γ are without the shift of the longitudinal modes.", "The sums over the modes are given whether or not the crystal survives to each temperature, and leave out anharmonicity, thermal expansion and the spins' part.", "An instability between the calculated wavevectors could be missed, as could a weak one to a uniform strain.", "The Debye temperature is that of a Debye spectrum with the same mean frequency, and can lie far from the usual one, which rests on the sound waves.", "The dispersion's lines are in the reciprocal axes of the conventional cell, and run from Γ up to the wave that doubles the primitive cell. A point with * is interpolated, which is least sure for the lowest branches, and can make a real mode imaginary. At ζ = 0 the longitudinal modes have their shift for that direction. On a superlattice under 10 Å across, a low mode with * can be off by half or more, as one was in our test of HfVGe. The moments make some equivalent directions unlike. Each line is only one of those, and its indices don't say which.", "Wavevectors q are in the reciprocal axes of the conventional cell.", "The remaining notes are on the crystal's structure and ground state.", "In our tests on oxides, the gap in r²SCAN with a U missed measured ones by 0.5 eV on average, and was about as often too wide as too narrow.", "r²SCAN+U can choose the wrong magnetic order, or give one to a crystal that really has none."], "caution": "Some of these results are doubtful; see the notes after them.", "values": {"has_imaginary_modes": null, "highest_frequency_cm-1": 746, "optical_frequencies_at_gamma_cm-1": [230, 232, 243, 246, 246, 274, 287, 305, 312, 326, 330, 348, 366, 378, 402, 428, 455, 457, 458, 460, 480, 491, 510, 518, 531, 535, 565, 572, 594, 613, 623, 629, 632, 659, 674, 706], "highest_longitudinal_frequency_at_gamma_cm-1": 734, "frequencies_at_zone_boundary_cm-1": {"q = (1, 0, 0)": [19, 74, 197, 201, 214, 230, 240, 256, 273, 275, 281, 300, 348, 353, 355, 355, 406, 417, 420, 448, 450, 460, 480, 480, 499, 503, 511, 513, 530, 561, 571, 572, 622, 634, 643, 657, 676, 720, 746], "q = (1/2, 1/2, 0)": [124, 136, 155, 176, 196, 226, 249, 263, 276, 276, 292, 305, 326, 337, 360, 384, 388, 401, 428, 431, 443, 455, 482, 493, 504, 509, 513, 540, 551, 589, 589, 599, 621, 637, 638, 664, 678, 707, 723], "q = (0, 0, 1/2)": [132, 149, 164, 169, 214, 220, 232, 232, 263, 285, 313, 319, 329, 337, 352, 361, 378, 392, 425, 428, 451, 454, 476, 490, 495, 501, 541, 541, 555, 580, 588, 591, 611, 624, 652, 667, 675, 705, 706], "q = (1, 0, 1/2)": [136, 147, 183, 194, 211, 217, 237, 247, 254, 267, 279, 316, 325, 331, 340, 369, 379, 408, 422, 424, 436, 459, 460, 478, 500, 504, 536, 548, 554, 558, 575, 581, 620, 644, 660, 667, 679, 715, 727], "q = (1/2, 1/2, 1/2)": [137, 154, 181, 188, 213, 230, 244, 260, 261, 268, 285, 310, 330, 353, 353, 368, 370, 377, 428, 446, 454, 464, 467, 484, 487, 518, 538, 541, 550, 564, 567, 603, 632, 647, 648, 666, 682, 688, 712]}, "dispersion_cm-1": {"(ζ, 0, 0)": {"ζ = 0": [0, 0, 0, 230, 232, 243, 246, 261, 274, 287, 305, 326, 330, 335, 366, 378, 380, 428, 435, 455, 457, 458, 461, 483, 491, 510, 518, 531, 536, 565, 572, 600, 613, 629, 630, 632, 659, 706, 730], "ζ = 1/2*": [24, 38, 132, 214, 220, 239, 246, 255, 276, 279, 294, 302, 342, 349, 361, 378, 392, 416, 428, 450, 455, 459, 467, 484, 495, 506, 514, 525, 529, 565, 568, 585, 617, 633, 638, 646, 668, 713, 739], "ζ = 1": [19, 74, 197, 201, 214, 230, 240, 256, 273, 275, 281, 300, 348, 353, 355, 355, 406, 417, 420, 448, 450, 460, 480, 480, 499, 503, 511, 513, 530, 561, 571, 572, 622, 634, 643, 657, 676, 720, 746]}, "(0, ζ, 0)": {"ζ = 0": [0, 0, 0, 230, 232, 243, 246, 247, 274, 287, 305, 312, 330, 331, 348, 366, 378, 402, 428, 455, 458, 460, 480, 482, 491, 518, 531, 535, 565, 565, 594, 613, 619, 623, 629, 659, 674, 706, 721], "ζ = 1/2*": [111, 124, 168, 184, 189, 236, 252, 260, 266, 279, 299, 302, 331, 334, 359, 386, 387, 404, 419, 438, 443, 455, 484, 494, 495, 510, 518, 539, 550, 585, 594, 601, 615, 638, 648, 656, 692, 693, 723], "ζ = 1": [19, 74, 197, 201, 214, 230, 240, 256, 273, 275, 281, 300, 348, 353, 355, 355, 406, 417, 420, 448, 450, 460, 480, 480, 499, 503, 511, 513, 530, 561, 571, 572, 622, 634, 643, 657, 676, 720, 746]}, "(0, 0, ζ)": {"ζ = 0": [0, 0, 0, 230, 232, 245, 246, 259, 274, 287, 305, 320, 326, 330, 349, 366, 378, 411, 428, 455, 457, 458, 475, 491, 507, 510, 518, 531, 565, 572, 575, 613, 621, 629, 632, 659, 672, 705, 706], "ζ = 1/4*": [58, 88, 149, 208, 218, 232, 242, 248, 252, 285, 303, 315, 333, 352, 353, 356, 388, 394, 423, 435, 457, 467, 468, 491, 498, 502, 535, 537, 561, 572, 581, 601, 614, 628, 649, 659, 676, 702, 708], "ζ = 1/2": [132, 149, 164, 169, 214, 220, 232, 232, 263, 285, 313, 319, 329, 337, 352, 361, 378, 392, 425, 428, 451, 454, 476, 490, 495, 501, 541, 541, 555, 580, 588, 591, 611, 624, 652, 667, 675, 705, 706]}}, "density_of_states": {"bin_width_cm-1": 40, "percent_of_modes": [0, 1, 2, 3, 4, 7, 8, 6, 7, 7, 5, 10, 8, 7, 6, 5, 8, 4, 1]}, "mean_frequency_cm-1": 426, "mean_frequency_by_element_cm-1": {"Mg": 289, "Mn": 352, "O": 488}, "debye_temperature_of_the_mean_frequency_K": 817, "widest_gap_cm-1": 0, "zero_point_energy_meV_per_atom": 79.2, "vibrational_free_energy_meV_per_atom": {"50 K": 79, "100 K": 79, "200 K": 74, "298 K": 63, "600 K": -5, "1000 K": -148}, "vibrational_entropy_J_per_K_mol_atoms": {"50 K": 0.4, "100 K": 2.1, "200 K": 7.8, "298 K": 13.9, "600 K": 28.2, "1000 K": 40.2}, "isochoric_heat_capacity_J_per_K_mol_atoms": {"50 K": 1.0, "100 K": 4.6, "200 K": 12.6, "298 K": 17.5, "600 K": 22.6, "1000 K": 24.1}, "isochoric_specific_heat_at_298_K_J_per_g_K": 0.667, "mean_on_site_force_constant_N_per_m": {"Mg": 133, "Mn": 495, "O": 246}, "rms_displacement_along_one_axis_at_298_K_Å": null, "rms_displacement_along_one_axis_at_0_K_Å": null, "rms_displacement_by_axis_at_298_K_Å": null}, "structure": {"cell": {"a": 10.092, "b": 5.678, "c": 4.829, "beta": 107.95}, "sites": [["Mg", "4i", 0.279, 0, 0.8577], ["Mn", "2a", 0, 0, 0], ["Mn", "4h", 0, 0.2604, 0.5], ["O", "4i", 0.1036, 0, 0.4016], ["O", "4i", 0.3932, 0, 0.5777], ["O", "8j", 0.1133, 0.2268, 0.8921]], "relaxed_in": "r²SCAN+U (U = 1.7 eV on Mn)", "starting_structure": "a calculated one from the Materials Project"}, "ground_state": {"method": "r²SCAN+U", "program": "dft", "energy_above_hull_meV_per_atom": 6, "magnetic_order": "antiferromagnetic"}, "notes_on_the_results": {"notes": ["The zone's boundary is listed only where a wave doubles the cell. The softest mode there has 50% of its kinetic energy on Mn and 40% on O, and moves the atoms mostly along c. O moves furthest.", "The spectrum has no gap wider than 6 cm⁻¹.", "A mode at Γ or on the zone's boundary is too soft, beside the calculation's noise, to be sure of its frequency or that it's real, so the displacements are unsettled and may be far off, and the sums at 50 to 200 K are less sure than the rest.", "The forces are those of its calculated antiferromagnetic order at 0 K.", "The remaining notes are on the crystal's structure and ground state.", "The crystal lies 6 meV per atom above another structure of this formula, one built by analogy with a form of Ca₂Pt₃O₈, in space group R-3m."]}, "run_times": {"this_property": ["r²SCAN+U single point, 190 runs (spin-polarised): from 12 s (26 atoms, 96 k-points) to 73 s (52 atoms, 48 k-points) on 16 vCPUs, summing to 1.9 h.", "PBEsol+U single point (26 atoms, 32 k-points, spin-polarised): 22 s on 4 vCPUs (AMD EPYC).", "PBEsol+U single point (26 atoms, 160 k-points, spin-polarised): 29 s on 16 vCPUs (AMD EPYC).", "PBEsol+U relaxation (26 atoms, 32 k-points, spin-polarised, 6 steps): 11 s on 16 vCPUs (AMD EPYC).", "PBEsol+U single point with band energies, 3 runs (26 atoms, 160 k-points, spin-polarised): from 19 s (bands at 15 k-points) to 41 s (bands at 142 k-points) on 16 vCPUs (AMD EPYC), summing to 87 s.", "PBEsol+U DFPT permittivity and Born charges with their ground state (26 atoms, 60 k-points, further k-points of its own for the field's response, spin-polarised): 1.9 min on 16 vCPUs (AMD EPYC).", "phonopy, phonon spectrum and thermal properties from given force constants (13 atoms): 11 s on 4 vCPUs (AMD EPYC).", "phonopy, phonon density of states from given force constants (13 atoms): 5 s on 4 vCPUs (AMD EPYC).", "phonopy, phonon dispersion from given force constants (13 atoms): 3 s on 4 vCPUs (AMD EPYC).", "Together these used 32 vCPU-hours."]}}